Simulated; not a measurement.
{"what": "The passage of one F atom through graphene with a divacancy whose 4 rim atoms are replaced by O.", "series": ["Non-metal atoms through graphene with a divacancy whose 4 rim atoms are replaced by O (the atom changes)", "F atoms through openings in graphene (the opening changes)"], "method": "Plane-wave PAW DFT in VASP 6.6.1, with Gaussian smearing of 0.05 eV, and a correction of the energy for the cell's dipole. Structures, and every value that names no other method, are from r²SCAN+rVV10 on a shifted 2×2 k-mesh, at its own lattice constant. Structures, paths and vibrations are on quicker settings (450 eV, coarser grids and softer datasets), and the values under energies are single points at 500 eV. At each minimum and top the next lower total moment was tried too. So was the next higher, if the free guest and the empty sheet have that much, if moments were opposed, or if the gap for turning a spin was under 1.2 eV. Where a low-lying state had two or more unpaired electrons on separate atoms, one start with those opposed was tried as well. The values of HSE06+D3(BJ), rev-vdW-DF2, RPBE+D3(0) are single points at those structures, from r²SCAN+rVV10's lowest spin state and any of another total within 0.4 eV, and not their own minima or saddles. D3 is added by the library dftd3, with no three-body term. Each value under energies includes the change that r²SCAN+rVV10 gave on a shifted 4×4 k-mesh. The periodic cell is neutral, with one guest, and the sheet free-standing, with no substrate or field. Spin is collinear, with no spin–orbit coupling. Energies are static, with no zero-point or thermal terms, except where they say so.", "search": "The learned potential PET-MAD-S 1.6 proposed the structures: it dropped the atom on up to ten spots of each face (or of one, where they're alike) and put it at 16 random places in the sheet, all within 2.5 Å of the defect's middle, and relaxed 4 ways through, of which 1 had its minima relaxed in DFT. The minima and tops given here were then relaxed in r²SCAN+rVV10, with every atom free and the cell fixed, by our own optimiser. A hop's images were roughly relaxed across it, each with a spring to its proposed place, and its saddle was then converged with no spring. A saddle's order was tested only in the guest's own vibrations. The atom was also dropped into the widest channel in r²SCAN+rVV10 itself, and straight over the potential's best landing if that lay within the sheet and no other drop had reached it. The potential disfavours an unbonded atom, so DFT also tried it in the widest straight channel, which promised no lower way. The path is the lowest over all those hops, which may be joined through copies by symmetry. Hops that looked far lower than the highest weren't climbed. No path was tried on which the atom stays behind in place of one of the sheet's, or carries one away, so a lower route may exist.", "lab_check": "This kind missed its only measured barrier: r²SCAN+rVV10 gives 4.2 eV for H through flat graphene, four times the 1.0 eV that one lab infers for it (Sun et al., arXiv:1912.09220), perhaps of another process. H's binding to graphene is within 3% of a value inferred from its lifetime on graphite, and Si's bond in graphene's vacancy within 4% of its imaged length. Six of seven observed sites or moments are right. The exception is H on h-BN, which is seen on B in a thin film, and here rests unbonded. Nothing is checked for the chalcogenides, or for a barrier at a defect.", "known_errors": "The search can miss a lower path or minimum. Two random cases that were searched again, harder and from another seed, gave the same within 1 meV, which is too few to say how often. The cell's size is still untested for atoms. The other functionals are at the main one's lattice constant, so part of their spread is strain. In graphene and h-BN, RPBE gains about 0.8 eV for each Å by which the sheet's bonds lengthen in all, which can be most of a low barrier, and rev-vdW-DF2 a third of that. ", "definitions": "A minimum counts if the guest has pulled none of the sheet's atoms from its place and lies within 3.3 Å of the defect's axis, or else only where no other was found. A landing is the lowest such one that an atom dropped from that side relaxed into, which can lie within the sheet, or any lower one on the paths at over 0.5 Å from the middle on that side, if the way from there has the same top. A barrier is the path's top over that landing, so it leaves out the energy to get away again afterwards. The binding energy is the free atom's and the empty sheet's, less that of the deepest minimum that counts, which needn't lie on the path. A height is over the sheet's middle plane, as that lies about the atom. ", "empty_sheet": {"cell": "C66O4", "lattice_constant_A": 2.456, "faces_are_alike": true, "widest_straight_channel_radius_to_the_nuclei_A": 1.9, "buckling_A": 0.0, "cell_moment_muB": 0, "about": "It was relaxed from the lowest form that an earlier search, in our DFT code, had found from starts near the plain cut. One whose atoms have hopped to other sites could be lower.", "largest_move_as_the_opening_relaxed_A": 0.1}, "free_atom_moment_muB": {"r²SCAN+rVV10": 1.0, "HSE06+D3(BJ)": 1.0, "rev-vdW-DF2": 1.0, "RPBE+D3(0)": 1.0}, "outcome": "There is no barrier to give, as no path gave a reliable top.", "energies": {"binding_energy_eV": {"r²SCAN+rVV10": 3.08, "HSE06+D3(BJ)": 2.9, "rev-vdW-DF2": 3.32, "RPBE+D3(0)": 2.97}, "deepest_minimum_over_half_a_molecule_of_F₂_eV": {"r²SCAN+rVV10": -2.24, "HSE06+D3(BJ)": -2.14, "rev-vdW-DF2": -2.15, "RPBE+D3(0)": -2.0}, "deepest_minimum_over_an_adatom_on_the_perfect_sheet_eV": {"r²SCAN+rVV10": -1.57, "HSE06+D3(BJ)": -1.65, "rev-vdW-DF2": -1.43, "RPBE+D3(0)": -1.44}}, "agreement": {"binding_energy": "The 4 functionals span 0.42 eV (14% of r²SCAN+rVV10's value), and agree on the sign."}, "with_tighter_settings": {"about": "r²SCAN+rVV10's energies over the free guest and the empty sheet, in eV, repeated at 600 eV with a finer grid and most metals' harder datasets, both without the finer k-mesh.", "landing_from_above": {"usual": -3.075, "tighter": -3.075}, "landing_from_below": {"usual": -3.075, "tighter": -3.075}}, "landing_from_above": {"height_A": 1.72, "nearest_neighbours_A": {"C": [1.46]}, "moment_in_the_guest's_paw_sphere_muB": 0.0, "guest_bader_charge_e": -0.62, "largest_move_of_a_sheet_atom_A": 0.4, "cell_moment_muB": 0}, "held_in_the_widest_channel": {"about": "In r²SCAN+rVV10 on the quicker settings, with the atom held at the height at which that is narrowest, and all else roughly relaxed on a spring. It needn't be a minimum or a saddle.", "over_the_free_atom_eV": 1.64}, "structures": {"about": "Cartesian positions in Å, from r²SCAN+rVV10, of the guest and then of 24 of the sheet's atoms about its way.", "cell": [[14.737, 0.0, 0.0], [-7.368, 12.762, 0.0], [0.0, 0.0, 14.0]], "empty": ["C -1.78 2.49 0.00", "O -0.58 1.81 0.00", "C 1.82 -3.89 0.00", "C 3.06 -4.60 0.00", "O 0.58 -1.81 0.00", "C 1.78 -2.49 0.00", "O 1.86 0.40 0.00", "C 3.05 -0.30 0.00", "C 0.63 2.49 0.00", "C 1.84 1.79 0.00", "C 4.27 -3.88 0.00", "C 2.99 -1.72 0.00", "C 4.25 -2.45 0.00", "C 4.28 0.37 0.00", "C 3.07 2.50 0.00", "C 4.30 1.79 0.00", "C -1.85 -4.62 0.00", "C -3.07 -2.50 0.00", "C -3.05 0.30 0.00", "O -1.86 -0.40 0.00", "C -0.63 -3.90 0.00", "C 0.60 -4.62 0.00", "C -1.84 -1.79 0.00", "C -0.63 -2.49 0.00"], "landing_from_above": ["F 1.55 -2.36 1.83", "C -1.78 2.49 -0.01", "O -0.57 1.81 0.01", "C 1.81 -3.92 0.10", "C 3.05 -4.60 0.06", "O 0.58 -1.82 -0.14", "C 1.74 -2.46 0.39", "O 1.86 0.41 0.07", "C 3.05 -0.31 0.04", "C 0.63 2.49 0.02", "C 1.85 1.78 0.03", "C 4.27 -3.87 0.07", "C 3.00 -1.70 0.09", "C 4.24 -2.44 0.05", "C 4.29 0.38 -0.01", "C 3.07 2.50 0.00", "C 4.30 1.79 -0.01", "C -1.85 -4.61 0.00", "C -3.07 -2.50 -0.03", "C -3.04 0.30 -0.05", "O -1.86 -0.41 -0.07", "C -0.63 -3.90 0.01", "C 0.61 -4.62 0.02", "C -1.84 -1.79 -0.05", "C -0.62 -2.49 -0.04"]}, "run_times": ["r²SCAN+rVV10 relaxations of the perfect sheet's unit in VASP, at eight lattice constants (2 atoms): 292 s on 8 vCPUs (AMD EPYC).", "r²SCAN+rVV10 relaxation in VASP, with any trials of other spin states, 7 runs (70 to 71 atoms): 1,298 to 22,361 s each on 16 vCPUs (AMD EPYC, Intel Xeon).", "a search for resting places and paths, by the learned potential PET-MAD-S 1.6 (71 atoms): 471 s on 8 vCPUs (AMD EPYC).", "r²SCAN+rVV10 relaxation of one image across its path, in VASP, 16 runs (71 atoms): 656 to 5,365 s each on 16 vCPUs (AMD EPYC, Intel Xeon).", "r²SCAN+rVV10 search for a saddle in VASP, with the guest's vibrations and any trials of other spin states there (71 atoms): 12,607 s on 16 vCPUs (Intel Xeon).", "single points in VASP, with any trials of other spin states, by r²SCAN+rVV10, rev-vdW-DF2, RPBE+D3(0), 3 runs (70 to 71 atoms): 3,358 to 43,330 s each on 16 vCPUs (AMD EPYC).", "single points in VASP, with any trials of other spin states, by r²SCAN+rVV10, HSE06+D3(BJ), 3 runs (70 to 71 atoms): 3,707 to 16,799 s each on 32 vCPUs (AMD EPYC).", "single points in VASP, with any trials of other spin states, by r²SCAN+rVV10, 5 runs (1 to 71 atoms): 132 to 6,584 s each on 32 vCPUs (AMD EPYC, Intel Xeon).", "single points in VASP, with any trials of other spin states, by r²SCAN+rVV10 (70 atoms): 2,507 s on 16 vCPUs (AMD EPYC).", "the guest's vibrations by finite differences, in r²SCAN+rVV10, in VASP (71 atoms): 1,088 s on 16 vCPUs (AMD EPYC).", "single points in VASP, with any trials of other spin states, by r²SCAN+rVV10, rev-vdW-DF2, RPBE+D3(0), 2 runs (1 to 2 atoms): 195 to 366 s each on 8 vCPUs (AMD EPYC).", "single points in VASP, with any trials of other spin states, by r²SCAN+rVV10, HSE06+D3(BJ), 2 runs (1 to 2 atoms): 161 to 342 s each on 8 vCPUs (AMD EPYC).", "single points in VASP, with any trials of other spin states, by r²SCAN+rVV10 (1 atoms): 207 s on 8 vCPUs (AMD EPYC).", "r²SCAN+rVV10 relaxation in VASP, with any trials of other spin states (2 atoms): 161 s on 8 vCPUs (Intel Xeon)."]}